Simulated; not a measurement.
{"formula": "GeSiCl", "space_group": "P-3m1", "property": "relaxed structure and formation energy", "method": {"name": "r²SCAN+rVV10", "program": "dft", "known_error": "On layered crystals in our tests, it missed measured formation enthalpies by 0.08 eV per atom and volumes by 1.9% on average. Its competing phases and elements may have used any of our builds. Put on one zero, their energies agreed within 0.13 meV per atom in nine of ten, but about one magnetic run in fifty ended in another state."}, "notes": ["A learned potential took the relaxation's first steps, and DFT finished it. No distortion of lower symmetry was looked for, except any that an order of spins or orbitals brings, so the crystal may be unstable against one.", "The hull is built from a list of measured and predicted phases of these elements, in the same method. Most of those were relaxed by a learned potential and then loosely by DFT, which in a few left the potential's cell as it was.", "The formation energy is relative to diamond Ge, diamond Si and Cl₂ molecules.", "Our list of phases has no other structure of this formula, so none was compared.", "The gap in r²SCAN+rVV10 is typically 20 to 30% too narrow, by our tests."], "structure": {"cell": {"a": 3.919, "c": 10.916}, "sites": [["Ge", "2c", 0, 0, 0.1119], ["Si", "2d", "1/3", "2/3", 0.1824], ["Cl", "2d", "1/3", "2/3", 0.3713]], "relaxed_in": "r²SCAN+rVV10", "before_relaxation": {"source": "a calculated one from the Alexandria database", "space_group": "P-3m1", "cell": {"a": 3.983, "c": 11.556}, "sites": [["Ge", "2c", 0, 0, 0.1074], ["Si", "2d", "1/3", "2/3", 0.1741], ["Cl", "2d", "1/3", "2/3", 0.3536]]}}, "values": {"formation_energy_eV_per_atom": -0.557, "energy_above_hull_meV_per_atom": 69, "cohesive_energy_eV_per_atom": 3.95, "band_gap_eV": 1.35, "gap_is_direct": false, "least_direct_gap_eV": 1.43, "density_g_per_cm3": 3.12, "volume_Å3_per_atom": 24.19, "magnetic_order": "none", "dimensions_of_bonding": 2, "is_polar": false, "nearest_neighbours_Å": {"Si–Cl": 2.06, "Ge–Si": 2.39}, "neighbours": {"Ge": "3 Si at 2.39 Å and 1 Ge at 2.44 Å", "Si": "1 Cl at 2.06 Å and 3 Ge at 2.39 Å [SiClGe₃ tetrahedron]", "Cl": "1 Si at 2.06 Å"}, "shortest_distances_of_other_pairs_Å": {"Si–Si": 3.92}, "lowest_mixture_of_other_formulas": [{"formula": "SiCl4", "space_group": "P2_1/c", "share_of_atoms": 0.417, "formation_energy_eV_per_atom": -1.5, "structure_is_from": "the Materials Project"}, {"formula": "Ge", "share_of_atoms": 0.333}, {"formula": "Si", "share_of_atoms": 0.25}], "energy_above_that_mixture_meV_per_atom": 69}, "notes_on_the_results": {"notes": ["The strongest bonds, judged by their lengths, form layers, and the shortest contact between those is Cl–Cl at 3.61 Å.", "No moments survive from a start with parallel spins.", "The band gap is indirect, from A to M. The least direct gap lies at A."]}, "run_times": {"relaxation_and_ground_state": ["The learned potential PET-MAD, first guess at the structure, which DFT may not use (6 atoms): 11 s on 4 vCPUs (AMD EPYC).", "r²SCAN+rVV10 single point (6 atoms, 72 k-points, spin-polarised): 11 s on 4 vCPUs (Intel Xeon).", "r²SCAN+rVV10 relaxation (6 atoms, 72 k-points, 8 steps): 23 s on 4 vCPUs (Intel Xeon).", "r²SCAN+rVV10 relaxation (6 atoms, 400 k-points, 5 steps): 6 s on 16 vCPUs (AMD EPYC).", "r²SCAN+rVV10 single point with band energies, 2 runs (6 atoms, 72 k-points): 8 s (bands at 9 k-points) and 12 s (bands at 54 k-points) on 4 vCPUs (Intel Xeon).", "Together these used 5.9 vCPU-minutes."]}}